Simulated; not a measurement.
{"formula": "K7SrGd2B15O30", "space_group": "R32", "property": "band gap", "method": {"name": "HSE06, without phonons or spin–orbit coupling", "program": "dft", "known_error": "In our tests on 19 crystals other than halides to which it gave over 6 eV, HSE06 missed the measured gap, mostly an edge of absorption, by 0.65 eV on average, and was usually too narrow."}, "notes": ["HSE06 with spin–orbit coupling isn't set up here for magnets.", "Coordinates of k are in the reciprocal axes of the conventional cell.", "The remaining notes are on the crystal's structure and ground state.", "r²SCAN can choose the wrong magnetic order, or give one to a crystal that really has none."], "caution": "The crystal's structure or ground state is in some doubt; see the notes after the results.", "structure": {"cell": {"a": 13.175, "c": 15.469}, "sites": [["K", "3a", 0, 0, 0], ["K", "9d", 0.4867, 0, 0], ["K", "9e", 0.4651, 0, 0.5], ["Sr", "3b", 0, 0, 0.5], ["Gd", "6c", 0, 0, 0.2719], ["B", "9d", 0.746, 0, 0], ["B", "18f", 0.0799, 0.5478, 0.2829], ["B", "18f", 0.1, 0.8715, 0.1307], ["O", "18f", 0.004, 0.8136, 0.0773], ["O", "18f", 0.0055, 0.4739, 0.2182], ["O", "18f", 0.038, 0.5999, 0.339], ["O", "18f", 0.043, 0.1446, 0.622], ["O", "18f", 0.0599, 0.1653, 0.196]], "relaxed_in": "r²SCAN", "starting_structure": "a measured one from the Crystallography Open Database"}, "values": {"band_gap_eV": 6.1, "gap_type": "direct", "valence_top_at": "Γ", "conduction_bottom_at": "Γ", "least_direct_gap_eV": 6.1, "band_gap_with_spin_orbit_eV": null}, "ground_state": {"method": "r²SCAN", "program": "dft", "energy_above_hull_meV_per_atom": 5, "band_gap_eV": 4.84, "magnetic_order": "ferromagnetic", "kind_of_order_is_decided_in_this_method": false}, "notes_on_the_results": {"notes": ["Both edges belong to the majority spin.", "The valence bands are as high at the zone-boundary point k = (0.5, 0, 0.5), to within 0.01 eV.", "The remaining notes are on the crystal's structure and ground state.", "The magnetic order is undecided, since the lowest states are too close to rank with confidence. The spins lie 7.1 Å or more apart and hardly couple, so they would be paramagnetic at all but the lowest temperatures."]}, "run_times": {"this_property": ["HSE06 single point with band energies (55 atoms, 2×2×2 k-mesh, bands at 1 k-point, spin-polarised): 68 s on 32 vCPUs (AMD EPYC)."]}}